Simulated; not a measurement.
{"fragment": "CH3NCH", "formula": "C2H4N", "face": "TaSi₂(10-12)", "about": "Part of a network of reactions for the thermal atomic layer deposition of TaSi2 on itself. The slab was cut from the crystal at rev-vdW-DF2's lattice (a = 4.800, c = 6.586 Å), and is 7.6 Å thick, with its lowest 52% of atoms held and Si outermost. In rev-vdW-DF2 it had the lowest surface energy of 24 endings of 6 low-index faces that aren't polar, each in its smallest cell, at chemical potentials midway between those of the film's equilibria with its two neighbouring solids. In rev-vdW-DF2's tests of this slab with Cl, CO and an adatom, a finer k-mesh than the energies' moved an energy of adsorption by up to 0.009 eV (0.6%), a wider cell (where the site was the same) by 0.01 eV (0.7%), and more held layers by 0.06 eV (3.8%), where the percentages are of those energies' mean size.", "method": "Plane-wave PAW DFT. rev-vdW-DF2 made the structures and vibrations, from starts that learned potentials proposed, and r²SCAN+rVV10, optB88-vdW and RPBE are single points on those structures. optB88-vdW is close kin to rev-vdW-DF2, so their agreement shows little, and RPBE has no dispersion, so it binds large fragments too weakly. A star marks what is adsorbed. Each fragment is alone in its cell on a clean face, where a film that grows is crowded and rough. Energies are electronic, with no zero-point energy unless they say so. The slab is Ta27Si60, with its lowest 45 atoms held, in a cell of 1.53 nm² by 25 Å, with a dipole correction. Its k-mesh is 2×2 shifted for structures and 3×3 shifted for energies, which are extrapolated from a Gaussian smearing of 0.2 eV. Each energy had a search for lower electronic states. rev-vdW-DF2's also tested for a magnet, and the other methods have spin only where it found one. Free molecules and solids were relaxed in rev-vdW-DF2 too, in cells and meshes of their own, and each method has one cutoff for them and the slab. Atoms count as bonded within 1.22 times the sum of their covalent radii plus 0.1 Å, and hollows of different stacking aren't told apart. Wavenumbers are with the slab held still, so by the reduced mass the stretch of a bond to one of its atoms is too low, by up to about half where that atom is much the lighter.", "search": "The learned potential PET-MAD relaxed 112 starts, which were made by docking it at random sites. It then tried 64 changes to the lowest. Another learned potential relaxed 144 more starts. DFT relaxed 5 of the proposed structures.", "known_errors": ["Against 9 binding energies of H, O and small molecules on Ru, Rh and Ir, derived from measurements, the mean absolute error was 0.33 eV (29% of the mean size) in rev-vdW-DF2, 0.49 (43%) in r²SCAN+rVV10, 0.33 (29%) in optB88-vdW and 0.29 (25%) in RPBE. In rev-vdW-DF2, all of them were too strong. RPBE's error is mostly that of NH₃ and two alkanes, which it binds too weakly or not at all. In rev-vdW-DF2, 7 differences between them of over 0.2 eV (0.61 on average) were 25% off, and 100% had the right sign. So rev-vdW-DF2 missed our pass mark (0.2 eV and 25%, with differences under 50% off and 85% right in sign). Trends between faces are barely tested. No measured case had a halogen, a precursor or a large ligand, or was on Mo or a compound.", "A random 75 early fragments were searched again, about three times as hard and from another seed. In rev-vdW-DF2 that found a state over 0.1 eV lower (3% of a mean formation energy) in 6 of them, by at most 0.8 eV. The larger ones among them had had about 50 to 65 starts on PET-MAD, where later ones have 112."], "formation_energy_eV": {"reaction": "2 CH4(g) + NH3(g) → CH3NCH* + 3.5 H2(g)", "rev-vdW-DF2": 1.57, "r²SCAN+rVV10": 1.86, "optB88-vdW": 1.55, "RPBE": 2.81, "range": "1.26 eV, 65% of their mean size (0.31 eV without RPBE)", "signs": "agree"}, "in_rev-vdW-DF2": {"bonded": "C to 1 Si and 1 Ta; N to 1 Si and 1 Ta", "bonds_to_the_slab_Å": {"C1–Si(s)": [1.92], "C1–Ta(s)": [2.31], "N3–Si(s)": [1.86], "N3–Ta(s)": [2.31]}, "own_bonds_Å": {"C1–H2": 1.1, "C1–N3": 1.5, "N3–C4": 1.48, "C4–H5": 1.1, "C4–H6": 1.1, "C4–H7": 1.1}, "bader_charge_e": -1.68, "bader_charges_e": {"C1": -0.71, "H2": 0.03, "N3": -1.36, "C4": 0.3, "H5": 0.01, "H6": 0.02, "H7": 0.02}, "work_function_eV": {"clean": 4.94, "with_it": 4.59}, "d_band_centre_of_the_bonded_atoms_when_clean_eV": 0.59, "largest_move_of_a_slab_atom_Å": 0.29, "wavenumbers_cm-1": "137 202 250 316 341 411 504 645 716 791 1029 1101 1116 1249 1391 1426 1441 2913 2967 2980 3015", "poses_and_their_eV_above_it_on_the_structures_mesh": [["C to 1 Si and 1 Ta; N to 1 Si and 1 Ta", 0.0], ["C to 1 Si and 1 Ta; N to 1 Si and 1 Ta", 0.05], ["C to 1 Ta; N to 1 Si", 0.19], ["C to 1 Si and 1 Ta; N to 1 Ta", 0.22], ["C to 2 Ta; N to 1 Si and 1 Ta", 0.27]], "structure_Å": "C1 0.00 0.00 0.27; H2 -0.54 0.01 1.23; N3 1.40 -0.50 0.51; C4 1.65 -0.80 1.93; H5 1.45 0.08 2.55; H6 0.98 -1.62 2.25; H7 2.69 -1.12 2.07; Ta(s) -1.14 -0.87 -1.55; Si(s) -0.18 1.68 -0.64; Ta(s) 1.79 -2.04 -1.16; Si(s) 2.64 0.53 -0.44"}, "run_times": ["a search for a fragment's poses with the learned potential PET-MAD (94 atoms): 644 s on 16 vCPUs (AMD EPYC).", "relaxations with a learned potential, and not DFT (94 atoms): 24 s on one shared H100.", "rev-vdW-DF2 relaxation of a slab, 6 runs (87 to 94 atoms): 36 to 830 s each on 16 vCPUs (AMD EPYC, Intel Xeon).", "rev-vdW-DF2 single point on a slab, with a search for lower electronic states, 3 runs (87 to 94 atoms): 24 to 541 s each on 16 vCPUs (AMD EPYC, Intel Xeon).", "r²SCAN+rVV10 single point on a slab, with a search for lower electronic states, 2 runs (87 to 94 atoms): 135 to 256 s each on 16 vCPUs (AMD EPYC).", "optB88-vdW single point on a slab, with a search for lower electronic states, 2 runs (87 to 94 atoms): 43 to 71 s each on 16 vCPUs (AMD EPYC).", "RPBE single point on a slab, with a search for lower electronic states, 2 runs (87 to 94 atoms): 48 to 66 s each on 16 vCPUs (AMD EPYC).", "rev-vdW-DF2 force constants of an adsorbate by finite differences in the DFT code, 2 runs (94 atoms): 356 to 454 s each on 16 vCPUs (AMD EPYC)."]}